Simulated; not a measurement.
{"formula": "K2Y2NpS6", "space_group": "C2/m", "property": "Bader charges", "method": {"name": "r²SCAN+rVV10, with Bader's analysis of the density", "program": "our DFT code", "known_error": "In our tests on over 100 crystals, our DFT code's and VASP's mean charges of an element differed by 0.01 e in the median, and by about 0.3 e at most, in perchlorates, where our DFT code's match a calculation with all the electrons."}, "notes": ["A Bader charge is not an oxidation state: in a salt it's usually smaller, and in an alloy it also counts how the atoms share the space.", "Our own script averages the atoms' charges, and gives any maximum of the density on a bond between two like atoms of a non-metal or metalloid to those atoms.", "The values leave out spin–orbit coupling.", "The remaining notes are on the crystal's structure and ground state.", "A partly filled 5f shell has several states in r²SCAN, and a calculation can end in one that is up to 0.1 eV per atom above the lowest, with another gap and another ranking of the magnetic orders.", "The ground state's moments on neptunium are the spins alone, without the orbital moments that spin–orbit coupling brings. The real moments on neptunium, and their order, may be quite different, or they may vanish.", "r²SCAN puts the filled 5f levels of neptunium too high and the empty ones too low, so the real gap may be much wider than r²SCAN's.", "With spin–orbit coupling a gap in r²SCAN+rVV10 is usually too narrow, so it needn't be nearer the real one than the gap without.", "r²SCAN+rVV10 can choose the wrong magnetic order, or give one to a crystal that really has none."], "values": {"mean_charges_e": {"K": 0.82, "Y": 2.03, "Np": 2.05, "S": -1.29}, "mean_basin_volumes_Å3": {"K": 21.8, "Y": 14.5, "Np": 19.0, "S": 34.3}}, "structure": {"cell": {"a": 6.928, "b": 11.978, "c": 7.736, "beta": 107.57}, "sites": [["K", "4g", 0, 0.1689, 0], ["Y", "4h", 0, 0.3339, 0.5], ["Np", "2c", 0, 0, 0.5], ["S", "4i", 0.2597, 0, 0.301], ["S", "8j", 0.2304, 0.1652, 0.6989]], "relaxed_in": "r²SCAN+rVV10", "starting_structure": "a calculated one from the Alexandria database"}, "ground_state": {"method": "r²SCAN+rVV10", "program": "our DFT code", "energy_above_hull_meV_per_atom": 15, "magnetic_order": "antiferromagnetic"}, "notes_on_the_results": {"notes": ["The basins leave out 3% of the cell, where the density is under 0.001 electrons per bohr³."]}, "run_times": {"this_property": ["Our DFT code, r²SCAN+rVV10 single point with Bader charges (22 atoms, 80 k-points, spin-polarised): 68 s on 16 vCPUs (AMD EPYC)."]}}